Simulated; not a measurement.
{"fragment": "H", "formula": "H", "covered_by": "dmap*, 3 in the cell, or 1.9 a nm²", "abbreviations": {"dmap": "1-dimethylamino-2-propoxide, C5H12NO"}, "face": "NiSi(111)", "about": "Part of a network of reactions for the thermal atomic layer deposition of NiSi on itself. The slab was cut from the crystal at rev-vdW-DF2's lattice (a = 5.156, b = 3.364, c = 5.600 Å), and is 8.2 Å thick, with its lowest 57% of atoms held and Ni and Si outermost. In rev-vdW-DF2 it had the lowest surface energy, by only 1 to 3%, of 39 endings of 9 low-index faces that aren't polar, each in its smallest cell, at chemical potentials midway between those of the film's equilibria with its two neighbouring solids. In rev-vdW-DF2's tests of this slab with Cl, CO and an adatom, a finer k-mesh than the energies' moved an energy of adsorption by up to 0.01 eV (0.8%), a wider cell (where the site was the same) by 0.009 eV (0.7%), and more held layers by 0.03 eV (2.3%), where the percentages are of those energies' mean size.", "method": "Plane-wave PAW DFT in our DFT code. rev-vdW-DF2 made the structures and vibrations, from starts that learned potentials proposed, and r²SCAN+rVV10, optB88-vdW and RPBE are single points on those structures. optB88-vdW is close kin to rev-vdW-DF2, so their agreement shows little. RPBE has no dispersion, so it binds large fragments too weakly, to the slab and to each other. A star marks what is adsorbed. Energies are electronic, with no zero-point energy unless they say so. PET-MAD ran with D3 dispersion. The slab is Ni56Si64, with its lowest 68 atoms held, in a cell of 1.54 nm² by 25 Å, with a dipole correction. Its k-mesh is 2×2 shifted for structures and 3×3 shifted for energies, which are extrapolated from a Gaussian smearing of 0.2 eV. Each energy had a search for lower electronic states. rev-vdW-DF2's also tested for a magnet, and the other methods have spin only where it found one. In a bond or a structure the slab's atoms are marked (s) and the layer's (l), and z is from the slab's highest atom under the layer alone. Atoms count as bonded within 1.22 times the sum of their covalent radii plus 0.1 Å, and hollows of different stacking aren't told apart. Wavenumbers are with the slab held still, so by the reduced mass the stretch of a bond to one of its atoms is too low, by up to about half where that atom is much the lighter. The layer is held still too, so the stretch of a heavy atom's bond to one of its light atoms can be several times too low. The layer's copies are spectators, and whatever the equation names is added to them. Every structure has that same count, which stay whole on the slab but are arranged anew, and its energy is taken against the layer alone, as its own search arranged it, which needn't be the lowest way. What is added can squeeze the spectators into the rest of a small cell, which can cost more than on a wide face at this coverage. Only a metal atom that is added, bare or in a complex, may bond to spectators, and not if one of its ligands is their like. Any other bond to one counts as another species, and so as another step. Whether such a layer would form, or last at a process's temperature, isn't tested here.", "the_layer_alone_in_rev-vdW-DF2": {"copies_by_their_bonds": {"N to 1 Si; O to 1 Si": 3}}, "known_errors": ["Against 9 binding energies of H, O and small molecules on Ru, Rh and Ir, derived from measurements, the mean absolute error was 0.33 eV (29% of the mean size) in rev-vdW-DF2, 0.49 (43%) in r²SCAN+rVV10, 0.33 (29%) in optB88-vdW and 0.29 (25%) in RPBE. In rev-vdW-DF2, all of them were too strong. RPBE's error is mostly that of NH₃ and two alkanes, which it binds too weakly or not at all. In rev-vdW-DF2, 7 differences between them of over 0.2 eV (0.61 on average) were 25% off, and 100% had the right sign. So rev-vdW-DF2 missed our pass mark (0.2 eV and 25%, with differences under 50% off and 85% right in sign). Trends between faces are barely tested. No measured case had a halogen, a precursor or a large ligand, or was on Mo or a compound.", "That check is of clean faces. Among spectators only two values were checked, water's binding among O on Ru and CO's barrier to burning among O on Rh (with 0.44 of a layer, against the measured 0.5), and the mean absolute error was 0.18 eV (20% of the mean size) in rev-vdW-DF2, 0.33 (37%) in r²SCAN+rVV10, 0.18 (21%) in optB88-vdW and 0.27 (30%) in RPBE. These are too few for a pass.", "A lower arrangement may exist. A fragment that is no step's reactant has seldom had such a start.", "Of 161 random states and tops on covered faces, a search twice as long from another seed found one lower by over 0.1 eV for 29 (18%), by 1.12 eV at most, and only a higher one for 25. It found one for 1 of the 2 that had none.", "In 14 random cases with no spin in the narrower cells, VASP's r²SCAN+rVV10 gave the saddles' heights over their two ends within 0.008 eV of this program's on average (1.0% of their mean size), and 0.04 eV at worst."], "search": "The learned potential PET-MAD relaxed 64 starts, and then 32 changes to the lowest. Some were set aside, as a spectator broke up (3 starts). Another learned potential relaxed the lowest again. DFT relaxed 2 of the proposed structures.", "reaction": "0.5 H2(g) → H*", "its_energy_eV": {"covered": {"rev-vdW-DF2": -0.61, "r²SCAN+rVV10": -0.76, "optB88-vdW": -0.62, "RPBE": -0.52, "range": "0.24 eV, 38% of their mean size (0.15 eV without RPBE)", "signs": "agree"}, "clean": {"rev-vdW-DF2": -0.61, "r²SCAN+rVV10": -0.74, "optB88-vdW": -0.61, "RPBE": -0.53}}, "rise_from_the_clean_face_eV": {"rev-vdW-DF2": 0.0, "r²SCAN+rVV10": -0.02, "optB88-vdW": 0.0, "RPBE": 0.01, "range": "0.03 eV, of values near zero (0.02 eV without RPBE)", "signs": "too near zero to tell"}, "in_rev-vdW-DF2": {"bonded": "H to 1 Si", "bonded_on_the_clean_face": "H to 1 Si", "bonds_to_the_slab_Å": {"H1–Si(s)": [1.51]}, "bader_charge_e": -0.65, "work_function_eV": {"the_layer_alone": 3.0, "with_it": 3.0}, "wavenumbers_cm-1": "543 578 1969", "to_the_nearest_spectators_Å": ["H1–H(l) 2.70", "H1–H(l) 3.04", "H1–H(l) 3.51"], "structure_Å": "H1 0.00 0.00 1.42; Si(s) 0.23 -0.33 -0.05; H(l) -2.24 0.06 2.92; H(l) 2.13 0.71 3.47; H(l) 2.51 -1.95 2.89"}, "notes": ["Some of the clean face's values are from a cell of another width."], "run_times": ["a search for a fragment's layers with the learned potential PET-MAD (272 atoms): 9,160 s on 16 vCPUs (AMD EPYC).", "anneals by molecular dynamics, and relaxations with a learned potential, and not DFT (177 atoms): 153 s on one shared H100.", "relaxations with a learned potential, and not DFT, 2 runs (177 to 178 atoms): 2 s each on one shared H100.", "rev-vdW-DF2 relaxation of a slab in our DFT code, 7 runs (177 to 178 atoms): 165 to 352 s each on 16 vCPUs (AMD EPYC, Intel Xeon).", "rev-vdW-DF2 single point on a slab in our DFT code, with a search for lower electronic states, 6 runs (177 to 178 atoms): 55 to 1,141 s each on 16 vCPUs (AMD EPYC, Intel Xeon).", "a search for a fragment's poses with the learned potential PET-MAD (121 atoms): 70 s on 16 vCPUs (AMD EPYC).", "a search for a fragment's poses among spectators with the learned potential PET-MAD (178 atoms): 546 s on 16 vCPUs (Intel Xeon).", "r²SCAN+rVV10 single point on a slab in our DFT code, with a search for lower electronic states, 3 runs (177 to 178 atoms): 282 to 900 s each on 16 vCPUs (AMD EPYC, Intel Xeon).", "optB88-vdW single point on a slab in our DFT code, with a search for lower electronic states, 3 runs (177 to 178 atoms): 126 to 256 s each on 16 vCPUs (AMD EPYC, Intel Xeon).", "RPBE single point on a slab in our DFT code, with a search for lower electronic states, 3 runs (177 to 178 atoms): 107 to 212 s each on 16 vCPUs (Intel Xeon).", "rev-vdW-DF2 force constants of an adsorbate by finite differences in our DFT code (178 atoms): 136 s on 16 vCPUs (AMD EPYC)."]}